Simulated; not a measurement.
{"formula": "Y2Au4ZnSi3", "space_group": "P-4m2", "property": "band gap", "method": {"name": "HSE06, without phonons or spin–orbit coupling", "program": "our DFT code", "known_error": "In our tests HSE06 closed several narrow gaps, of up to 0.3 eV, and an optical one of 0.75 eV. A zero can also be false where the real crystal has a lower symmetry."}, "values": {"band_gap_eV": 0.0, "band_gap_with_spin_orbit_eV": null}, "structure": {"cell": {"a": 4.192, "c": 10.57}, "sites": [["Y", "2g", 0, 0.5, 0.2426], ["Au", "1a", 0, 0, 0], ["Au", "1b", 0.5, 0.5, 0], ["Au", "2g", 0, 0.5, 0.6373], ["Zn", "1c", 0.5, 0.5, 0.5], ["Si", "1d", 0, 0, 0.5], ["Si", "2g", 0, 0.5, 0.8626]], "relaxed_in": "r²SCAN", "starting_structure": "a calculated one from the Alexandria database"}, "ground_state": {"method": "r²SCAN", "program": "our DFT code", "energy_above_hull_meV_per_atom": 14, "band_gap_eV": 0.0, "band_gap_with_spin_orbit_eV": 0.0, "magnetic_order": "none"}, "repeats": [{"of": "relaxation and ground state", "report": ["Where the record gives no value, any figure that this repeat has for it isn't a value either.", "VASP relaxed Y₂Au₄ZnSi₃ again in r²SCAN, from our DFT code's structure but with its own starting spins, with VASP's own PAW files and energies of the elements. Our DFT code's values are in brackets.", "It has space group P-4m2, with a = 4.171 Å (4.192 Å), c = 10.669 Å (10.570 Å), and no atom shifted by more than 0.015 Å within the cell.", "Formation energy: −0.615 eV per atom (−0.619).", "Volume: 18.56 Å³ per atom (18.57).", "Gap in HSE06: 0.00 eV (0.00).", "Gap in r²SCAN: 0.00 eV (0.00)."], "run_times": {"this_calculation": ["The learned potential PET-OMat, finite-difference Hessian to precondition DFT's relaxation (10 atoms): 13 s on 4 vCPUs (AMD EPYC).", "Our DFT code, HSE06 single point with band energies (10 atoms, 16 k-points, bands at 2 k-points): 11 s on 16 vCPUs (AMD EPYC)."]}}], "notes_on_the_results": {"notes": ["HSE06 with spin–orbit coupling wasn't run, since so plain a metal would have no gap with it either."]}, "run_times": {"this_property": ["Our DFT code, HSE06 single point with band energies (10 atoms, 147 k-points, bands at 9 k-points): 26 s on 16 vCPUs (AMD EPYC)."]}}